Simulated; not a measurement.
{"formula": "Ti3Pt5", "space_group": "Ibam", "property": "vacancy", "of": {"defect": "Pt vacancy", "site": ["Pt", "8g", 0, 0.243, 0.25], "charge": 0}, "method": {"name": "r²SCAN supercell, relaxed in a fixed cell", "program": "our DFT code", "known_error": "In 25 pure metals the vacancy's energy was 0.3 eV from the measured one on average and up to 1.1 eV off; no alloy or metallic compound was checked, and of magnetic compounds only two oxides, whose O vacancies were 0.3 and 0.9 eV too high."}, "notes": ["It is in a supercell of 64 atoms that repeats every 9.9 Å.", "In the compound the chemical potential of Pt is at most its element's, and wherever it is lower, the vacancy costs less by as much.", "An element's sites are numbered in the order in which the structure lists them.", "The values leave out spin–orbit coupling."], "values": {"formation_energy_with_its_atom_put_in_its_element_eV": 2.42, "the_same_with_no_atom_moved_eV": 2.69, "element_as": "fcc Pt (space group Fm-3m)", "change_of_net_moment_muB": 0.0}, "structure": {"cell": {"a": 5.449, "b": 10.984, "c": 8.221}, "sites": [["Ti", "4a", 0, 0, 0.25], ["Ti", "8j", 0.208, 0.3544, 0], ["Pt", "4b", 0.5, 0, 0.25], ["Pt", "8g", 0, 0.243, 0.25], ["Pt", "8j", 0.2112, 0.103, 0]], "relaxed_in": "r²SCAN", "starting_structure": "a calculated one from the Materials Project"}, "ground_state": {"method": "r²SCAN", "program": "our DFT code", "energy_above_hull_meV_per_atom": 0, "magnetic_order": "none"}, "notes_on_the_results": {"notes": ["Of the sites that DFT relaxed, the cheapest is Pt2.", "Relaxing moves the nearest atoms: 5 Ti by between 0.15 Å inwards and 0.01 Å outwards; 7 Pt by 0.06 Å inwards on average.", "A learned potential (PET-OMat) gave DFT its first guesses, and found no other low minimum by pushing the atoms around this vacancy. Also relaxed: Pt3, 0.05 eV higher (its largest move is Pt's 0.15 Å); Pt1, 0.18 eV higher (its largest move is Pt's 0.09 Å). Part of that comparison is only on the relaxation's coarser k-points.", "The remaining notes are on the crystal's structure and ground state.", "An estimate puts this formula's other structure higher. It rests on a stored DFT result in VASP's r²SCAN+rVV10, shifted by a fit to the scale of our DFT code's r²SCAN. Only the shift depends on a structure that a learned potential relaxed."]}, "run_times": {"this_property": ["The learned potential PET-OMat, relaxations of a supercell with a vacancy (63 atoms, 3 defect positions): 38 s on 16 vCPUs (AMD EPYC).", "Our DFT code, r²SCAN relaxation in a fixed cell, 4 runs (16 k-points, 4 steps): from 60 s (63 atoms) to 69 s (64 atoms) on 16 vCPUs (AMD EPYC), summing to 4.4 min.", "Our DFT code, r²SCAN single point, 12 runs: from 35 s (63 atoms, 16 k-points) to 3.6 min (63 atoms, 144 k-points) on 16 vCPUs, summing to 20 min.", "Our DFT code, r²SCAN single point (16 atoms, 64 k-points): 31 s on 4 vCPUs (AMD EPYC).", "Together these used 6.7 vCPU-hours.", "Its runs, timed or not, include those on the perfect crystal, but not any shared ones behind its element's energy."]}}